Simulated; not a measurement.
{"title": "HF adding across the Ti–N back bond (to *NH) of (*N)₂(*NH)TiF, with H₂O as the proton's relay, on β-Si₃N₄(0001) with 6.0 NH₂ and 6.0 NH per nm²", "sort": "addition across a back bond", "process": "chemical etching, by neutral molecules or atoms in a vacuum, with no ions, light or solvent", "equation": "(*N)₂(*NH)TiF + HF(g) + H₂O(g) → (*N)₂TiF₂···*NH₂ + H₂O(g)", "notation": "A star marks an atom that is bound to the rest of the solid, a dot a dangling bond, and (g) one molecule or atom in the gas.", "surface": "β-Si₃N₄(0001) with 6.0 NH₂ and 6.0 NH per nm². Ti took the place of the reacting Si atom. On the reacting Ti atom, F took the place of NH₂.", "molecules": ["HF, hydrogen fluoride", "H₂O, water"], "series": [{"series": "A molecule breaks one of a surface atom's bonds (the etchant: HF; the surface: β-Si₃N₄(0001) with 6.0 NH₂ and 6.0 NH per nm²; the site: 1; the bond: to *NH (a back bond); the atom's end groups: F; the atom's bonds to the solid: 3; the reacting element: Ti)", "what_changes": "the proton's relay", "here": "H₂O"}, {"series": "A molecule breaks one of a surface atom's bonds (the etchant: HF; the proton's relay: H₂O; the surface: β-Si₃N₄(0001) with 6.0 NH₂ and 6.0 NH per nm²; the site: 1; the bond: to *NH (a back bond); the atom's end groups: F; the atom's bonds to the solid: 3)", "what_changes": "the reacting element", "here": "Ti"}, {"series": "A molecule breaks one of a surface atom's bonds (the etchant: HF; the proton's relay: H₂O; the surface: β-Si₃N₄(0001) with 6.0 NH₂ and 6.0 NH per nm²; the site: 1; the atom's end groups at first: F; the reacting element: Ti; the kind of bond: one to the solid; the earlier steps' gas: HF)", "what_changes": "the number of earlier steps on that atom", "here": "0, (*N)₂(*NH)TiF, bond to *NH (a back bond)"}], "method": {"slab": "The slab was cut from the bulk crystal, with five atomic planes. Its lowest layers are held at the bulk's places, and their cut bonds are capped with H. Its top was annealed with the learned potential PET-MAD-S 1.6, and r²SCAN+rVV10 then chose among several forms. For this record DFT relaxed all but the 60 held atoms of the slab's 157 (TiSi₄₄N₆₈H₄₃F), in a periodic cell of 13.16 by 13.16 Å at 120° (1.50 nm²) that is 25 Å high. The cell's sides and the held atoms' places were set beforehand, with our DFT code, another plane-wave PAW code.", "dft": "Plane-wave PAW DFT in VASP 6.6.1, with a cutoff of 500 eV, the Γ point alone, Gaussian smearing of 0.01 eV and a dipole correction. Each gas is one molecule in a box, at the same cutoff. The PAW datasets are VASP's F_GW_new, H_GW, N_GW_new, O_GW_new, Si and Ti_sv_GW, whose projectors are applied in real space on slabs. Structures were converged on r²SCAN+rVV10's own forces, to 0.03 eV/Å unless a doubt says otherwise, by our optimiser, in which a learned potential only chooses the next point. Each energy is then a single point from a fresh start, with its total moment held at a whole number. Where a closed shell on a slab had orbitals that polarise easily, or a narrow gap, a start with opposed moments was tried too, and a triplet if that won, if the gap was narrow or, in r²SCAN+rVV10, if one atom had filled and empty levels close together. A molecule with a small gap was tried at other total moments. Other methods began from r²SCAN+rVV10's moments, and on a slab kept an open shell's total. The lowest state is given, and that search can miss a lower one. The values in HSE06-D3(BJ), rev-vdW-DF2 and RPBE are such single points on r²SCAN+rVV10's structures, and not those methods' own minima or saddles. RPBE has no dispersion term, so can put a state that dispersion binds, as it does a large adsorbed molecule, far too high. Short launches in RPBE start each run, seed its spins, and print the charges of r²SCAN+rVV10's orbitals, which they then hold still. Their energies and forces, of which VASP can warn, aren't used. HSE06's exact exchange is on VASP's coarser grid (PRECFOCK = Fast), which by an estimate puts about 1% of such cases off by 0.02 to 0.05 eV, or over 10% of a small value.", "search": "Paths were searched with the potential PET-MAD (PET-MAD-S 1.6, learned from r²SCAN without spin), with D3(BJ) added. From 1 choice of reacting atoms it relaxed 179 poses with the bonds half made, tried to climb from 26 of them to saddles, and drove the bonds from 16 other starts, and found 21 paths, repeats included. 5 of the lowest paths were then tried in DFT. Each saddle has a negative curvature in DFT, and was followed down on both sides. A lower path, or another reaction altogether, may exist. Any barrier between the gas and the path's start wasn't searched for in DFT. Beside those counts, a second search from 40 new starts, with another learned potential, offered DFT two further paths. The lowest product was also sought by a second search, from new starts. Adsorbed forms were then sought again, by 350 relaxations on PET-MAD, this time also keeping those in which a proton passes to a base. Some began on the nearby NH₂ groups, which was only tried for hydrogen halides. DFT relaxed 4 of the new forms, which gave the adsorbed complex. ", "zero_point_terms": "They are harmonic, from the vibrations of 14 atoms at and around the reacting bonds, with all the others held. DFT's are from central differences of 0.03 Å, which soften the turning of an X–H, so that a free H₂'s or HF's reads up to about 200i cm⁻¹. "}, "known_errors": ["Where 17 saddles from the same search were set against experiments, mostly for small molecules on silicon and metals, r²SCAN+rVV10's energy from the gas was off by 0.38 eV on average (70% of their mean size), and too low in 16. Against seven measured activation energies of eliminations from silanes, halodisilanes and germanes in the gas, r²SCAN+rVV10 with zero-point terms was off by 0.18 eV on average (8%), and missed our mark on the changes between like reactions (0.28 eV off, or about 100% of their mean size). On those molecules ωB97M-V (7%) and CCSD(T) (5%) met our marks. The highest step of one atom's removal didn't predict the measured activation energies of eight whole etches of Si and SiO₂, and missed our mark. Three of those, all by halogens or their atoms, had a stage for which no path to a stable product was found, and the other five were off by 0.8 eV on average (about 80%). These checks, and any counts of repeated searches, are from calculations in our DFT code, another code. The quickest 26 of 28 steps that were searched afresh in both codes had the same sort of outcome, though in one a search found only a part of the path. Their r²SCAN+rVV10 barriers and other energies differed by a mean 0.018 eV (under 2%), and by at most 0.05 eV but for two reaction energies (0.13 and 0.28 eV), whose searches probably found different products. The other 2 weren't compared.", "In a random 44 steps with a whole barrier, a harder search from another seed moved that by a mean 0.04 eV (3%), and lowered no highest saddle by over 0.05 eV, but in two it found only a barrier 0.3 or 0.5 eV (5 or 48%) higher. Of eight with a partial or stray path, it lowered one by 1.05 eV (75% of those barriers' mean). Of 11 with no barrier, it gave a saddle in one. ", "Energies are electronic ones, extrapolated to no smearing, with no zero-point, thermal or entropy terms and no spin–orbit coupling. They hold for this slab and coverage, and the slab's size wasn't varied for this case.", "A lower adsorbed form may still lie nearby. "], "doubts": ["The crystal's own narrow channels run straight through the slab, to its held back."], "reacting_bonds": {"mechanism_searched": "The reacting Ti atom gains F, and its N gains H. The proton goes by way of H₂O, which takes it and gives up one of its own. The learned potential found no product in which those two stay apart, so they may keep a dative bond (···).", "site_and_mechanism": "by a relay", "bonds_to_form": ["Ti85–F158", "O160–H159", "N99–H161"], "bonds_to_break": ["F158–H159", "O160–H161"], "bonds_free_to_break_or_stay": ["Ti85–N99"]}, "outcome": "Two saddles were found on the path. On the way other bonds change, and later change back (in intermediate 2, N103–H162 formed, and O160–H162 parted). A proton is held on the way by the surface's own N, so the surface helps this path as a base or a relay would. ", "values": [{"quantity": "barrier", "definition": "The energy of saddle 1 less that of the adsorbed complex. It's the path's largest rise from a minimum to a later saddle. The path itself starts 0.31 eV above the latter, and no barrier between those two was calculated. Each method takes its own largest such value, among the sound states that it calculated, so in RPBE it's from the adsorbed complex to saddle 2.", "eV": {"r²SCAN+rVV10": 0.74, "HSE06-D3(BJ)": 0.94, "rev-vdW-DF2": 0.84, "RPBE": 1.44}, "agreement": "The slab's 3 methods with dispersion span 0.20 eV, or 27% of r²SCAN+rVV10's value.", "zero_point_term_to_add_eV": {"r²SCAN+rVV10": -0.02}}, {"quantity": "saddle's energy from the gas", "definition": "The energy of saddle 1 less that of the reactants apart. It's negative where the saddle lies below the gas's level. Each method takes its own largest such value, among the sound states that it calculated, so in RPBE it's from the reactants apart to saddle 2.", "eV": {"r²SCAN+rVV10": -0.79, "HSE06-D3(BJ)": -0.45, "rev-vdW-DF2": -0.54, "RPBE": 0.76}, "agreement": "The slab's 3 methods with dispersion agree on the sign, and span 0.34 eV, or 43% of r²SCAN+rVV10's value. RPBE, without dispersion, has the opposite sign to r²SCAN+rVV10.", "zero_point_term_to_add_eV": {"r²SCAN+rVV10": 0.14}}, {"quantity": "reverse barrier", "definition": "The energy of saddle 1 less that of the path's end. It's the largest such rise on the way back from the path's end. Each method takes its own largest such value, among the sound states that it calculated, so in RPBE it's from the path's end to saddle 2.", "eV": {"r²SCAN+rVV10": 0.69, "HSE06-D3(BJ)": 0.7, "rev-vdW-DF2": 0.59, "RPBE": 0.66}, "agreement": "The slab's 3 methods with dispersion span 0.11 eV, or 16% of r²SCAN+rVV10's value.", "zero_point_term_to_add_eV": {"r²SCAN+rVV10": -0.14}}, {"quantity": "largest rise", "definition": "Each method's own largest rise from one state to a later one, between the reactants and the products, among the states that it calculated. In r²SCAN+rVV10 it's from the adsorbed complex to saddle 1.", "eV": {"r²SCAN+rVV10": 0.74, "HSE06-D3(BJ)": 0.94, "rev-vdW-DF2": 0.84, "RPBE": 1.44}, "agreement": "The slab's 3 methods with dispersion span 0.20 eV, or 27% of r²SCAN+rVV10's value.", "zero_point_term_to_add_eV": {"r²SCAN+rVV10": -0.02}}, {"quantity": "adsorption energy", "definition": "The energy of the adsorbed complex less that of the reactants apart. It's negative where the gas binds, before it reacts. Only places near the reacting sites were searched.", "eV": {"r²SCAN+rVV10": -1.53, "HSE06-D3(BJ)": -1.39, "rev-vdW-DF2": -1.39, "RPBE": -0.68}, "agreement": "The slab's 3 methods with dispersion agree on the sign, and span 0.14 eV, or 9% of r²SCAN+rVV10's value. RPBE, without dispersion, has the same sign as r²SCAN+rVV10.", "zero_point_term_to_add_eV": {"r²SCAN+rVV10": 0.16}}, {"quantity": "reaction energy", "definition": "The energy of the products apart less that of the reactants apart. It's negative where the step releases energy. The surface after was relaxed from this path's end, and may not be in its lowest form.", "eV": {"r²SCAN+rVV10": -1.05, "HSE06-D3(BJ)": -0.85, "rev-vdW-DF2": -0.88, "RPBE": -0.35}, "agreement": "The slab's 3 methods with dispersion agree on the sign, and span 0.20 eV, or 19% of r²SCAN+rVV10's value. RPBE, without dispersion, has the same sign as r²SCAN+rVV10.", "zero_point_term_to_add_eV": {"r²SCAN+rVV10": 0.15}}, {"quantity": "reaction energy before anything leaves", "definition": "The energy of the path's end less that of the reactants apart.", "eV": {"r²SCAN+rVV10": -1.47, "HSE06-D3(BJ)": -1.15, "rev-vdW-DF2": -1.14, "RPBE": 0.1}, "agreement": "The slab's 3 methods with dispersion agree on the sign, and span 0.33 eV, or 22% of r²SCAN+rVV10's value. RPBE, without dispersion, has the opposite sign to r²SCAN+rVV10.", "zero_point_term_to_add_eV": {"r²SCAN+rVV10": 0.28}}, {"quantity": "desorption energy of what leaves", "definition": "The energy of the products apart less that of the path's end. It includes the surface's relaxation afterwards, and no barrier to it was searched for.", "eV": {"r²SCAN+rVV10": 0.43, "HSE06-D3(BJ)": 0.3, "rev-vdW-DF2": 0.26, "RPBE": -0.45}, "agreement": "The slab's 3 methods with dispersion agree on the sign, and span 0.17 eV, or 40% of r²SCAN+rVV10's value. RPBE, without dispersion, has the opposite sign to r²SCAN+rVV10.", "zero_point_term_to_add_eV": {"r²SCAN+rVV10": -0.13}}], "rate_constants": {"about": "log₁₀ of rates in s⁻¹ over one saddle at one site, by harmonic transition-state theory. Each takes its method's energies, and r²SCAN+rVV10's quantum vibrations of the atoms that the zero-point terms cover, with those under 50 cm⁻¹ raised to that. The spread is that of the methods with dispersion. It isn't the whole error, since tunnelling, other paths, anharmonic motion and the other atoms' entropy are left out. None is given where a barrier is too low for the theory, or from a molecule that the method binds by under 3kT. They haven't been checked against measurements, and aren't rates of growth or etching.", "tables": [{"of": "From the adsorbed complex over saddle 1. The molecule can desorb instead, so this doesn't rank gases by how readily they react. In RPBE another of the path's rises is larger, so there the step can be slower than this.", "rates": [{"celsius": 25, "log10_per_second": {"r²SCAN+rVV10": -0.7, "HSE06-D3(BJ)": -4.1, "rev-vdW-DF2": -2.4, "RPBE": -11.6}, "spread_in_decades": 3.4}, {"celsius": 250, "log10_per_second": {"r²SCAN+rVV10": 4.3, "HSE06-D3(BJ)": 2.4, "rev-vdW-DF2": 3.3, "RPBE": -1.9}, "spread_in_decades": 1.9}, {"celsius": 600, "log10_per_second": {"r²SCAN+rVV10": 6.9, "HSE06-D3(BJ)": 5.7, "rev-vdW-DF2": 6.3, "RPBE": 3.2}, "spread_in_decades": 1.2}]}, {"of": "Backwards from the path's end over saddle 1. The molecule can desorb instead, so this doesn't rank gases by how readily they react.", "rates": [{"celsius": 25, "log10_per_second": {"r²SCAN+rVV10": 3.2, "HSE06-D3(BJ)": 2.9, "rev-vdW-DF2": 4.8, "RPBE": null}, "spread_in_decades": 1.9}, {"celsius": 250, "log10_per_second": {"r²SCAN+rVV10": 7.2, "HSE06-D3(BJ)": 7.1, "rev-vdW-DF2": null, "RPBE": null}}, {"celsius": 600, "log10_per_second": {"r²SCAN+rVV10": 9.4, "HSE06-D3(BJ)": null, "rev-vdW-DF2": null, "RPBE": null}}]}]}, "notes": ["Where two minima follow each other on the path, the saddle between them wasn't located. They can differ in conformation or in bonding.", "No saddle was located between the path's start and intermediate 1. But a chain of 24 DFT points joins them, in steps of at most 0.45 Å for an atom and 0.15 Å for a bond, and in r²SCAN+rVV10 its top lies at -1.13 eV, against -0.79 eV for saddle 1.", "A separate search over sites and conformers found no product of this equation alone that lies more than 0.05 eV below this path's."], "states": {"about": "All of these are r²SCAN+rVV10's, unless a key names another method. An atom's number is its place in the cell, and a bonded neighbour is any atom within about 1.3 times the sum of the covalent radii, which at a saddle can be a mere contact. Energies count from the surface before the step, with any arriving gas far away. An imaginary wavenumber is from DFT's curvature along a direction that the optimiser's model gave, so its size is roughly a lower limit. Stiff vibrations are the harmonic ones above 1300 cm⁻¹, of the atoms around the reacting bonds alone. A slab's gap and edges are those of the whole thin slab at its k-points, surface states and underside included, so they aren't the material's own. Where a molecule has no bound empty level, its LUMO is a state of its box. The dipole is the whole cell's, and is positive where its positive end is on top. Bader's charges are from VASP's smooth valence density, in basins that critic2 found, and in tests lay up to 0.23 e from those of our DFT code (about 6% of Si's, and 10% of H's). ", "in_order": [{"state": "the surface before the step", "is": "a minimum", "lengths_Å": {"Ti85–N99": 1.89}, "stiff_vibrations_per_cm": [3340, 3449], "bonded_neighbours_Å": {"Ti85": "F157 1.82, N99 1.89, N79 1.89, N94 1.90", "N99": "H132 1.03, Si72 1.72, Ti85 1.89"}, "bader_charges_e": {"Ti85": 2.15, "N99": -1.71}, "gap_eV": {"r²SCAN+rVV10": 2.92, "HSE06-D3(BJ)": 4.07}, "band_edges_from_the_vacuum_eV": {"r²SCAN+rVV10": {"highest_filled": -4.51, "lowest_empty": -1.59}, "HSE06-D3(BJ)": {"highest_filled": -5.1, "lowest_empty": -1.03}}, "dipole_e_Å": 0.53, "angles_deg": {"Ti85–N99–Si72": 132}}, {"state": "the first arriving gas", "is": "a molecule of HF", "lengths_Å": {"F158–H159": 0.92}, "stiff_vibrations_per_cm": [4055], "bonded_neighbours_Å": {"F158": "H159 0.92", "H159": "F158 0.92"}, "bader_charges_e": {"F158": -0.77, "H159": 0.77}, "homo_lumo_gap_eV": {"r²SCAN+rVV10": 9.72, "HSE06-D3(BJ)": 10.73}}, {"state": "the second arriving gas", "is": "a molecule of H₂O", "lengths_Å": {"O160–H161": 0.96}, "stiff_vibrations_per_cm": [1629, 3778, 3882], "bonded_neighbours_Å": {"O160": "H161 0.96, H162 0.96", "H161": "O160 0.96"}, "bader_charges_e": {"O160": -1.25, "H161": 0.62}, "homo_lumo_gap_eV": {"r²SCAN+rVV10": 7.19, "HSE06-D3(BJ)": 7.95}}, {"state": "the adsorbed complex", "is": "a minimum off the path, the lowest that was found with the gas whole, which may lie at another site", "energy_eV": -1.53, "lengths_Å": {"O160–H159": 3.93, "F158–H159": 1.04, "O160–H161": 0.98, "H159–N141": 1.45, "H162–F157": 1.77}, "stiff_vibrations_per_cm": [1665, 2013, 3314, 3454, 3481, 3603], "bonded_neighbours_Å": {"N141": "H147 1.02, H142 1.02, Si90 1.75", "F157": "Ti85 1.85", "F158": "H159 1.04", "H159": "F158 1.04", "O160": "H162 0.97, H161 0.98", "H161": "O160 0.98", "H162": "O160 0.97"}, "bader_charges_e": {"N141": -1.66, "F157": -0.74, "F158": -0.81, "H159": 0.69, "O160": -1.35, "H161": 0.65, "H162": 0.67, "sum over the atoms from the gas": -0.16}, "gap_eV": {"r²SCAN+rVV10": 2.85, "HSE06-D3(BJ)": 4.0}, "dipole_e_Å": -0.06}, {"state": "the path's start", "is": "a minimum", "energy_eV": -1.22, "lengths_Å": {"Ti85–F158": 3.94, "O160–H159": 1.5, "N99–H161": 3.39, "F158–H159": 0.98, "O160–H161": 0.98, "Ti85–N99": 1.9}}, {"state": "intermediate 1", "is": "a minimum", "energy_eV": -1.21, "lengths_Å": {"Ti85–F158": 2.03, "O160–H159": 1.04, "N99–H161": 3.26, "F158–H159": 1.41, "O160–H161": 1.07, "Ti85–N99": 1.93}}, {"state": "saddle 1", "is": "a saddle", "energy_eV": -0.79, "lengths_Å": {"Ti85–F158": 2.02, "O160–H159": 1.02, "N99–H161": 2.85, "F158–H159": 1.47, "O160–H161": 1.01, "Ti85–N99": 1.92}, "angles_deg": {"H159–F158–Ti85": 85, "N99–Ti85–F158": 83, "F158–H159–O160": 159, "H161–O160–H159": 103, "O160–H161–N99": 99, "Ti85–N99–H161": 81}, "imaginary_wavenumber_per_cm": 706, "stiff_vibrations_per_cm": [1397, 1628, 1694, 2708, 2957, 3299, 3353], "bonded_neighbours_Å": {"Ti85": "N94 1.85, N99 1.92, N79 1.99, F157 1.90, F158 2.02", "N99": "H132 1.02, Si72 1.70, Ti85 1.92", "F158": "Ti85 2.02", "H159": "O160 1.02", "O160": "H161 1.01, H159 1.02, H162 1.16", "H161": "O160 1.01"}, "bader_charges_e": {"Ti85": 2.2, "N99": -1.74, "F158": -0.78, "H159": 0.7, "O160": -1.34, "H161": 0.67}, "gap_eV": {"r²SCAN+rVV10": 2.96, "HSE06-D3(BJ)": 4.17}, "dipole_e_Å": 0.42, "other_bonds_since_the_reactants": "O160–H162 parted"}, {"state": "intermediate 2", "is": "a minimum", "energy_eV": -1.22, "lengths_Å": {"Ti85–F158": 1.94, "O160–H159": 0.98, "N99–H161": 3.0, "F158–H159": 1.73, "O160–H161": 0.98, "Ti85–N99": 1.92}, "other_bonds_since_the_reactants": "N103–H162 formed, and O160–H162 parted"}, {"state": "saddle 2", "is": "a saddle", "energy_eV": -0.85, "lengths_Å": {"Ti85–F158": 1.93, "O160–H159": 0.97, "N99–H161": 1.33, "F158–H159": 1.93, "O160–H161": 1.17, "Ti85–N99": 2.04}, "angles_deg": {"H159–F158–Ti85": 79, "N99–Ti85–F158": 83, "F158–H159–O160": 121, "H161–O160–H159": 105, "O160–H161–N99": 160, "Ti85–N99–H161": 74}, "imaginary_wavenumber_per_cm": 775, "stiff_vibrations_per_cm": [1346, 1563, 1590, 1662, 2615, 3192, 3420, 3684], "bonded_neighbours_Å": {"Ti85": "N94 1.85, N99 2.04, N79 2.06, F157 1.87, F158 1.93, H161 2.10, O160 2.42", "N99": "H132 1.02, H161 1.33, Si72 1.72, Ti85 2.04", "F158": "Ti85 1.93", "H159": "O160 0.97", "O160": "H159 0.97, H161 1.17, Ti85 2.42", "H161": "O160 1.17, N99 1.33, Ti85 2.10"}, "bader_charges_e": {"Ti85": 2.25, "N99": -1.75, "F158": -0.75, "H159": 0.65, "O160": -1.3, "H161": 0.57}, "gap_eV": {"r²SCAN+rVV10": 2.81, "HSE06-D3(BJ)": 4.02}, "dipole_e_Å": 0.36, "other_bonds_since_the_reactants": "N103–H162 formed, and O160–H162 parted"}, {"state": "the path's end", "is": "a minimum", "energy_eV": -1.47, "lengths_Å": {"Ti85–F158": 1.93, "O160–H159": 0.97, "N99–H161": 1.03, "F158–H159": 2.1, "O160–H161": 2.28, "Ti85–N99": 2.11}, "stiff_vibrations_per_cm": [1602, 1616, 2850, 3178, 3236, 3353, 3735], "bonded_neighbours_Å": {"Ti85": "F157 1.86, F158 1.93, N94 1.87, N79 2.06, N99 2.11, O160 2.29", "N99": "H161 1.03, H132 1.03, Si72 1.76, Ti85 2.11", "F158": "Ti85 1.93", "H159": "O160 0.97", "O160": "H159 0.97, H162 1.01, Ti85 2.29", "H161": "N99 1.03"}, "bader_charges_e": {"Ti85": 2.28, "N99": -1.67, "F158": -0.75, "H159": 0.67, "O160": -1.34, "H161": 0.49}, "gap_eV": {"r²SCAN+rVV10": 2.64, "HSE06-D3(BJ)": 3.81}, "dipole_e_Å": 0.44, "other_bonds_since_the_reactants": "Ti85–O160 formed"}, {"state": "the surface after the step", "is": "a minimum", "lengths_Å": {"Ti85–F158": 1.89, "N99–H161": 1.03, "Ti85–N99": 2.13}, "stiff_vibrations_per_cm": [1634, 3183, 3264, 3445], "bonded_neighbours_Å": {"Ti85": "F157 1.85, F158 1.89, N79 1.93, N94 1.96, N99 2.13", "N99": "H161 1.03, H132 1.03, Si72 1.75, Ti85 2.13", "F158": "Ti85 1.89", "H161": "N99 1.03"}, "bader_charges_e": {"Ti85": 2.25, "N99": -1.7, "F158": -0.73, "H161": 0.51}, "gap_eV": {"r²SCAN+rVV10": 2.51, "HSE06-D3(BJ)": 3.66}, "band_edges_from_the_vacuum_eV": {"r²SCAN+rVV10": {"highest_filled": -4.66, "lowest_empty": -2.15}, "HSE06-D3(BJ)": {"highest_filled": -5.25, "lowest_empty": -1.59}}, "dipole_e_Å": 0.41}, {"state": "the leaving gas", "is": "a molecule of H₂O", "lengths_Å": {"O160–H159": 0.96}, "stiff_vibrations_per_cm": [1634, 3777, 3880], "bonded_neighbours_Å": {"H159": "O160 0.96", "O160": "H159 0.96, H162 0.96"}, "bader_charges_e": {"H159": 0.62, "O160": -1.22}, "homo_lumo_gap_eV": {"r²SCAN+rVV10": 7.2, "HSE06-D3(BJ)": 7.96}}]}, "structures": {"about": "Positions in Å of the reacting groups and the atoms that hold them, with the vacuum along +z. The minima and saddles are r²SCAN+rVV10's. The slab is periodic in its plane, so two bonded atoms may be printed a cell apart.", "the path's start": "Si72 -1.14 2.41 11.58; N79 2.00 1.33 11.46; Ti85 1.73 2.06 13.18; N94 2.21 3.88 13.22; N99 -0.14 2.38 12.99; N103 2.13 -1.00 12.95; H132 -0.40 3.14 13.63; F157 2.19 1.29 14.80; F158 -0.41 2.92 16.37; H159 -0.20 1.96 16.44; O160 0.05 0.49 16.27; H161 -0.67 0.33 15.62; H162 0.87 0.53 15.74", "saddle 1": "Si72 -1.15 2.42 11.56; N79 1.94 1.37 11.57; Ti85 1.67 2.17 13.37; N94 2.26 3.91 13.18; N99 -0.19 2.45 12.95; N103 2.01 -1.03 13.04; H132 -0.50 3.18 13.60; F157 2.88 1.07 14.32; F158 1.00 2.38 15.27; H159 0.81 0.93 15.22; O160 0.50 0.02 14.86; H161 -0.47 0.18 14.64; H162 1.15 -0.37 13.98", "saddle 2": "Si72 -1.17 2.40 11.57; N79 1.94 1.34 11.60; Ti85 1.74 2.16 13.48; N94 2.26 3.90 13.16; N99 -0.24 2.38 13.01; N103 2.14 -1.09 12.98; H132 -0.61 3.05 13.67; F157 2.95 1.04 14.35; F158 1.11 2.57 15.25; H159 0.60 0.72 15.12; O160 0.34 0.34 14.26; H161 -0.14 1.22 13.66; H162 1.50 -0.44 13.54", "the path's end": "Si72 -1.20 2.43 11.53; N79 1.91 1.35 11.62; Ti85 1.69 2.10 13.53; N94 2.22 3.85 13.15; N99 -0.32 2.53 13.04; N103 2.16 -1.13 12.95; H132 -0.44 3.47 13.44; F157 2.98 1.11 14.42; F158 1.09 2.64 15.28; H159 0.98 0.54 15.29; O160 0.55 0.34 14.45; H161 -0.86 1.97 13.72; H162 1.14 -0.32 13.96"}, "run_times": ["search for the lowest product with the learned potential PET-MAD and D3(BJ), 3 runs (159 to 162 atoms): 357 to 562 s each on 16 vCPUs (AMD EPYC, Intel Xeon).", "search for the step's paths with the learned potential PET-MAD and D3(BJ) (162 atoms): 9,673 s on 16 vCPUs (Intel Xeon).", "starts for a second search with the learned potential PET-MAD and D3(BJ) (162 atoms): 552 s on 8 vCPUs (AMD EPYC).", "searches for saddles and their ends with a learned potential, and not DFT (162 atoms): 211 s on one shared H100.", "single points on a second search's paths with the learned potential PET-MAD and D3(BJ) (162 atoms): 437 s on 4 vCPUs (AMD EPYC).", "first guesses at the step's saddles with the learned potential PET-MAD and D3(BJ) (159 atoms): 543 s on 16 vCPUs (AMD EPYC).", "relaxations with a learned potential, and not DFT (159 atoms): 42 s on one shared H100.", "checks of the proposed structures with the learned potential PET-MAD and D3(BJ) (159 atoms): 35 s on 8 vCPUs (AMD EPYC).", "search for adsorbed complexes with the learned potential PET-MAD and D3(BJ), 6 runs (162 atoms): 594 to 1,009 s each on 16 vCPUs (AMD EPYC, Intel Xeon).", "single points of a molecule or a capped cluster in HSE06-D3(BJ), ωB97M-V, r²SCAN+rVV10, in a triple-zeta basis, in PySCF, 2 runs (2 to 3 atoms): 10 to 12 s each on 8 vCPUs (AMD EPYC)."]}